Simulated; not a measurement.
{"formula": "Pd3Al", "space_group": "I4/mcm", "property": "orbital make-up of the electronic states", "method": {"name": "r²SCAN, with Löwdin's projections of the states", "program": "our DFT code", "known_error": "In our tests on 61 crystals, our DFT code and VASP agreed within 0.05 eV on a centre and 1 point on a share nine times in ten, but another choice of orbitals often changes a share by 10 to 60% of itself, and typically moves a centre by 0.1 eV, or by 0.3 for an early metal's d and 0.7 for a metal's p."}, "notes": ["Our DFT code projects the states on free atoms' orbitals, made orthogonal by Löwdin's method, and our own script averages over energy, so counts and shares are approximate.", "A shell's centre is the mean energy of the middle 80% of its filled states, over all its element's atoms, and its marks are the means around their 10% and 90% points. Its count includes its share of the bonds, so a formally empty shell has one too.", "Energies are from the Fermi level, and states are counted down to −12 eV, or −17 for Al 3p. A shell may have gaps between its marks, so its centre is a mean and needn't be a level. Weight in a distant band can pull a mark far out, and the centre too.", "Densities of states are of both spins, and are converged to about 5%, except beside narrow peaks and in dips. Those at the Fermi level are averaged over about 0.1 eV, so beside a steep edge they take in its tail.", "The rest of the states lies in shells that aren't named, such as most elements' outer s, or in no orbital, as between the atoms. Most metals' empty p shells aren't projected on, so their neighbours' counts and shares take in part of that weight."], "values": {"filled_shells": {"Pd 4d": {"electrons_per_atom": 9.3, "centre_eV": -2.84, "lower_mark_eV": -4.8, "upper_mark_eV": -0.9}, "Al 3p": {"electrons_per_atom": 1.9, "centre_eV": -3.86, "lower_mark_eV": -5.9, "upper_mark_eV": -1.2}}, "states_at_the_fermi_level_per_eV_per_atom": 0.41, "mean_states_per_eV_per_atom_in_ranges_from_the_fermi_level": {"−1.5 to 0 eV": 1.08, "−0.3 to 0 eV": 0.63, "0 to 0.3 eV": 0.38, "0 to 1.5 eV": 0.26}, "shares_at_the_fermi_level_percent": {"Pd 4d": 63, "Al 3p": 13, "the rest": 24}, "states_at_the_fermi_level_per_eV_per_atom_of_its_element": {"Pd 4d": 0.35, "Al 3p": 0.22}}, "structure": {"cell": {"a": 5.369, "c": 8.079}, "sites": [["Pd", "4a", 0, 0, 0.25], ["Pd", "8h", 0.1971, 0.6971, 0], ["Al", "4b", 0, 0.5, 0.25]], "relaxed_in": "r²SCAN", "starting_structure": "a calculated one from the Alexandria database"}, "ground_state": {"method": "r²SCAN", "program": "our DFT code", "energy_above_hull_meV_per_atom": 12, "magnetic_order": "none"}, "notes_on_the_results": {"notes": ["Within 1.5 eV of the Fermi level the density of states, per eV and atom and averaged over about 0.1 eV, is highest (1.63) at −1.20 eV. Within 1.5 eV of the Fermi level it is lowest (0.13) at +0.90 eV."]}, "run_times": {"this_property": ["Our DFT code, r²SCAN single point with density of states (8 atoms, 9×9×9 k-mesh, 16×16×16 k-mesh for the density of states): 13 s on 16 vCPUs (AMD EPYC)."]}}